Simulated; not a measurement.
{"formula": "CsLiCl2", "space_group": "C2/c", "property": "dielectric response", "method": {"name": "r²SCAN perturbation theory for the field, and r²SCAN+rVV10 finite displacements for the vibrations, at 0 K", "program": "dft", "known_error": "In our tests against measurements, in r²SCAN, electronic permittivities of main-group and closed-shell compounds were typically 4% too high (65 crystals), and static ones under 20 were 4% off (85, mostly measured at room temperature)."}, "notes": ["The indices and the reflectance, at normal incidence, hold well below the gap and above the vibrations, and the polarisability is by Clausius and Mossotti's relation. A single permittivity is a mean over directions, and the single index and the reflectance follow from the mean electronic permittivity. The principal indices are listed lowest first, and the birefringence is their spread.", "Tensors have x along a and y in the plane of a and b, and a Born tensor is that of the atom at its site's listed position, with a row for each direction of the field. An element's sites are numbered in the structure's order.", "The listed frequencies are harmonic, at Γ and transverse, with each degenerate set given once. Stability away from Γ wasn't calculated.", "The remaining notes are on the crystal's structure and ground state.", "The gap of a halide in r²SCAN+rVV10 is typically 25 to 35% too narrow, by our tests."], "structure": {"cell": {"a": 7.164, "b": 13.422, "c": 9.691, "beta": 97.26}, "sites": [["Cs", "8f", 0.2216, 0.0983, 0.4364], ["Li", "8f", 0.2409, 0.1974, 0.8665], ["Cl", "4e", 0, 0.3168, 0.25], ["Cl", "4e", 0, 0.8969, 0.25], ["Cl", "8f", 0.2004, 0.3677, 0.9081]], "relaxed_in": "r²SCAN+rVV10", "starting_structure": "a calculated one from the Materials Project"}, "values": {"static_permittivity": 5.6, "electronic_permittivity": 2.48, "ionic_permittivity": 3.11, "refractive_index": 1.58, "principal_refractive_indices": [1.568, 1.575, 1.586], "birefringence": 0.018, "reflectance_below_the_gap": 0.05, "electronic_polarisability_Å3_per_formula_unit": 9.13, "static_permittivity_tensor": [[5.64, 0, 0.04], [0, 5.67, 0], [0.04, 0, 5.47]], "electronic_permittivity_tensor": [[2.48, 0, 0], [0, 2.46, 0], [0, 0, 2.51]], "born_charges_e": [{"site": "Cs", "mean": 1.29, "tensor": [[1.3, 0.03, 0], [0.04, 1.22, -0.04], [-0.01, -0.04, 1.36]]}, {"site": "Li", "mean": 0.97, "tensor": [[0.94, 0.07, -0.04], [0.07, 0.98, 0.03], [-0.03, 0.05, 0.98]]}, {"site": "Cl1", "mean": -1.13, "tensor": [[-1.28, 0, 0.1], [0, -0.94, 0], [0.09, 0, -1.18]]}, {"site": "Cl2", "mean": -1.13, "tensor": [[-1.1, 0, -0.12], [0, -1.1, 0], [-0.11, 0, -1.18]]}, {"site": "Cl3", "mean": -1.13, "tensor": [[-1.05, 0.01, 0.05], [0.01, -1.18, -0.01], [0.04, -0.03, -1.16]]}], "infrared_active_frequencies_cm-1": [41, 42, 64, 74, 75, 77, 88, 90, 98, 114, 123, 124, 145, 156, 206, 358, 370, 375, 388, 396, 409], "permittivity_that_each_adds": [0.02, 0.05, 0.01, 0.58, 0.03, 0.74, 0.71, 0.26, 0.03, 0.0, 0.0, 0.05, 0.08, 0.0, 0.03, 0.17, 0.07, 0.09, 0.01, 0.11, 0.07], "other_optical_frequencies_cm-1": [42, 50, 51, 54, 58, 62, 66, 68, 86, 96, 105, 117, 118, 144, 149, 156, 185, 209, 319, 323, 382, 390, 427, 430], "highest_polar_longitudinal_frequency_cm-1": 437}, "ground_state": {"method": "r²SCAN+rVV10", "program": "dft", "energy_above_hull_meV_per_atom": 2, "magnetic_order": "none"}, "notes_on_the_results": {"notes": ["Of the 3.11 that the ions add to the mean permittivity, 0.74 comes from the vibration at 77 cm⁻¹ (kinetic energy 58% Cl and 36% Cs), 0.71 from that at 88 cm⁻¹ (59% Cl and 36% Cs) and 0.58 from that at 74 cm⁻¹ (70% Cl and 29% Cs). The polar vibrations' mean frequency, weighted by what each adds and taken over inverse squares, is 90 cm⁻¹. That leaves out those under 74 cm⁻¹, which together add only 0.08.", "The lowest optical vibration's kinetic energy is 90% Cs, and the highest one's 90% Li and 10% Cl.", "The structure's symmetry forbids piezoelectricity."]}, "run_times": {"this_property": ["r²SCAN+rVV10 finite-difference Γ-point phonons with their ground state (16 atoms, 24 k-points): 93 s on 16 vCPUs (Intel Xeon).", "r²SCAN DFPT permittivity and Born charges with their ground state (16 atoms, 24 k-points, further k-points of its own for the field's response): 13 s on 16 vCPUs (AMD EPYC).", "Together these used 28 vCPU-minutes."]}}